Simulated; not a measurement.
{"formula": "(NH4)2PuCl6", "space_group": "Fm-3m", "property": "orbital make-up of the electronic states", "method": {"name": "r²SCAN+rVV10, with Löwdin's projections of the states", "program": "our DFT code", "known_error": "In our tests on 61 crystals, our DFT code and VASP agreed within 0.05 eV on a centre and 1 point on a share nine times in ten, but another choice of orbitals often changes a share by 10 to 60% of itself, and typically moves a centre by 0.1 eV, or by 0.3 for an early metal's d and 0.7 for a metal's p."}, "notes": ["Our DFT code projects the states on free atoms' orbitals, made orthogonal by Löwdin's method, and our own script averages over energy, so counts and shares are approximate.", "A shell's centre is the mean energy of the middle 80% of its filled states, over all its element's atoms, and its marks are the means around their 10% and 90% points. Its count includes its share of the bonds, so a formally empty shell has one too.", "What a shell has below the lowest energy that is counted, as in the 2s bands of N, O and F, is left out, so its count can be short.", "Energies are from the valence-band top, and states are counted down to −12 eV. A shell may have gaps between its marks, so its centre is a mean and needn't be a level. Weight in a distant band can pull a mark far out, and the centre too.", "In reality the 5f states of Pu are much changed by spin–orbit coupling and by correlation, which are left out, so their figures are only a rough guide.", "The shares of the highest filled and the lowest empty state are means over any states that are degenerate with them. Those within 0.3 eV can differ, since a flatter band nearby can outweigh that state.", "The rest of the states lies in shells that aren't named, such as most elements' outer s, or in no orbital, as between the atoms. Most metals' empty p shells aren't projected on, so their neighbours' counts and shares take in part of that weight.", "The d shell of Pu is wide enough to take in part of the neighbours' states, so its weight in the filled states can be too high.", "The remaining notes are on the crystal's structure and ground state.", "A partly filled 5f shell has several states in r²SCAN, and a calculation can end in one that is up to 0.1 eV per atom above the lowest, with another gap and another ranking of the magnetic orders.", "r²SCAN puts the filled 5f levels of plutonium too high and the empty ones too low, so the real gap may be much wider than r²SCAN's, as it was by 1.5 to 2 eV in our tests of three dioxides.", "r²SCAN+rVV10 can choose the wrong magnetic order, or give one to a crystal that really has none."], "caution": "The crystal's structure or ground state is in some doubt; see the notes after the results.", "values": {"filled_shells": {"N 2p": {"electrons_per_atom": 4.2, "centre_eV": -8.81, "lower_mark_eV": -8.9, "upper_mark_eV": -8.8}, "H 1s": {"electrons_per_atom": 0.4, "centre_eV": -8.81, "lower_mark_eV": -8.9, "upper_mark_eV": -8.4}, "Pu 6d": {"electrons_per_atom": 1.6, "centre_eV": -3.03, "lower_mark_eV": -3.5, "upper_mark_eV": -2.3}, "Pu 5f": {"electrons_per_atom": 5.0, "centre_eV": -0.9, "lower_mark_eV": -2.4, "upper_mark_eV": 0.0}, "Cl 3p": {"electrons_per_atom": 5.4, "centre_eV": -2.37, "lower_mark_eV": -3.4, "upper_mark_eV": -1.4}}, "shares_within_0.3_eV_of_the_valence_band_top_percent": {"Pu 5f": 89, "Cl 3p": 10, "the rest": 1}, "shares_within_0.3_eV_of_the_conduction_band_bottom_percent": {"Pu 5f": 75, "Cl 3p": 22, "the rest": 2}, "shares_of_the_highest_filled_state_percent": {"Pu 5f": 97, "Cl 3p": 3, "the rest": 1}, "shares_of_the_lowest_empty_state_percent": {"Pu 5f": 81, "Cl 3p": 17, "the rest": 2}}, "structure": {"cell": {"a": 10.142}, "sites": [["N", "8c", 0.25, 0.25, 0.25], ["H", "32f", 0.3084, 0.3084, 0.3084], ["Pu", "4a", 0, 0, 0], ["Cl", "24e", 0.2544, 0, 0]], "relaxed_in": "r²SCAN+rVV10", "starting_structure": "a calculated one, made by putting other elements into a structure from the Materials Project or the Crystallography Open Database and relaxing it with the learned potential PET-OMat"}, "ground_state": {"method": "r²SCAN+rVV10", "program": "our DFT code", "energy_above_hull_meV_per_atom": 1, "magnetic_order": "antiferromagnetic"}, "notes_on_the_results": {"notes": ["The remaining notes are on the crystal's structure and ground state.", "The ground state's moments on plutonium are the spins alone, without the orbital moments that spin–orbit coupling brings. The real moments on plutonium, and their order, may be quite different, or they may vanish.", "In its magnetic order, a distortion strains the crystal by up to 0.7% and shifts atoms by up to 0.01 Å, which is averaged out in the structure that is given."]}, "run_times": {"this_property": ["Our DFT code, r²SCAN+rVV10 single point with density of states (34 atoms, 5×5×5 k-mesh, 9×9×9 k-mesh for the density of states, spin-polarised): 94 s on 16 vCPUs (Intel Xeon)."]}}